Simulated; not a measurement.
{"property": "core-level binding energies and their shifts (XPS)", "surface": "bare cubic TaN(100), distorted", "species": "H2O (water), after a reaction on the surface. It is split into OH (bonded to the surface's Ta) and H (bonded to the surface's N). Within the adsorbate 1 O–H bond opened. Within the slab 9 Ta–N bonds opened and 3 Ta–N bonds formed.", "series": ["Core levels of the products of the adsorption of the hydrides of C, N, O and F on bare cubic TaN(100), distorted, changing the element", "Core levels of the products of the adsorption of the hydrides of group 16 on bare cubic TaN(100), distorted, changing the element", "Core levels of the products of the adsorption of water and the alcohols, ROH, on bare cubic TaN(100), distorted, changing the group R", "Core levels of the products of the adsorption of OHx on bare cubic TaN(100), distorted, changing the number of H", "Core levels of the products of the adsorption of oxidants on bare cubic TaN(100), distorted, changing the oxidant", "Core levels of the products of the adsorption of H2O on the bare (100) faces of cubic nitrides and carbides, changing the compound"], "slab": "The slab was cut from the bulk crystal, with 3 atomic layers. The lowest is held at the bulk's places. The best arrangements from annealing with the learned potential PET-MAD-S were at most 0.01 eV lower in DFT. Here its cell has 48 Ta, 48 N, O and 2 H in all, on 1.54 nm², which makes 0.65 of the added species per nm². Real cubic TaN has vacancies. This perfect, thin slab distorts, which lifts one top N in four and lowers the energy by about 0.17 eV for each top Ta. That pattern is this cell's, not a measured one, and an adsorbate can change it. The clean face is metastable, as a rearranged form of a slab of 64 atoms lies about 0.9 eV lower in r²SCAN+rVV10.", "definition": "A binding energy is the energy that takes one electron out of that atom's core shell, with the other electrons relaxed and the nuclei held, as in the main line of an X-ray photoelectron spectrum (XPS). It counts from the Fermi level. For a shift from a gas, the clean face's work function is added. A shift is this line less the other, so that a positive one is a higher binding energy. Its initial-state part is the change in the depth of the shell's Kohn–Sham level without a hole, and its final-state part is the rest, which is negative where the hole is better screened. Satellites, multiplets and vibrations are left out.", "method": "Plane-wave PAW DFT in VASP 6.6.1, in r²SCAN, RPBE and PBEsol, all on that one structure, with a cutoff of 450 eV, real-space projectors, Gaussian smearing of 0.15 eV, a Γ-centred 3×3 mesh, and the Coulomb kernel cut off across the vacuum. The PAW files are Ta_pv, N_GW, O and H. Each energy is the difference of two self-consistent total energies, with and without the hole (ΔSCF). The hole is spherical and has no spin, and the rest of the core is frozen. The runs have no spin. The electron goes to the Fermi level. Our own classical correction, for a charge and its mirror image with the calculated dipole, takes out the repulsion of the hole's periodic images. Charges are Bader's, from critic2, and count the hole's own. They're only a rough guide to a shift, since a hole makes its atom's basin swell, and the border between two atoms of one element moves easily. So a species' gain of Bader electrons overstates what the hole draws from the slab, most of all where its atom is bonded to the surface. A bond here is a distance within about 0.4 Å of the sum of two covalent radii.", "scale": "The calculation gives only differences, so each functional is made to match one measured line of each element, which no shift depends on: O 1s at 539.9 eV in H2O gas (as given by Ozaki et al., 2016); Ta 4f7/2 at 21.6 eV from the Fermi level in tantalum (as given by the X-Ray Data Booklet); N 1s at 405.52 eV in NH3 gas (as given by Jana and Herbert, 2023).", "known_errors": "Our lab check was on faces of metals, clean and with atoms or small molecules. r²SCAN missed 19 measured shifts of the substrate's own top atoms by 0.07 eV on average, or 20% of their mean size (RPBE by 0.06 eV and PBEsol by 0.06 eV), and by 0.1 at most, and had the right sign in 15 of the 15 of 0.2 eV or more. It missed 34 binding energies by 0.20 eV on average, or 0.05% (RPBE by 0.26 eV and PBEsol by 0.27 eV), and by 0.7 at most. In a change of those from one species or surface to another it missed by 0.29 eV, or 23% of the changes' mean size. That met our own marks. It had no case like this one, with such a species on this sort of substrate, so these values' errors may be larger. The scale of Ta is set in a metallic crystal, and carries over to other materials less well. On such scales r²SCAN's binding energies of gases were off from measurements by -0.1 to +0.1 eV for Sn, -1.2 to -0.3 eV for Ti, -1.1 to -0.3 eV for Cr, +0.3 to +0.4 eV for Fe and +0.2 to +0.9 eV for Co (at most 0.3%), and no other element was tested. A distance between such a line and another element's has that error too, and shifts between like compounds should be surer. On the molecules by which we chose the PAW files, r²SCAN's shifts differed on average from those of all-electron PySCF, whose whole core relaxes, by 0.03 eV for O (2%; 8 molecules; 0.05 eV in the final-state part alone), 0.19 eV for Ta (6%; 3 molecules; 0.07 eV in the final-state part alone) and 0.04 eV for N (1%; 8 molecules; 0.02 eV in the final-state part alone). In tests on Al, Cu or Ru, a line moved by 0.02 eV on average and 0.07 at most with the holes twice as far apart, at the same coverage (6 holes, in PBEsol); by 0.01 eV on average and 0.02 at most with a finer k-mesh (6 holes, in PBEsol); by 0.04 eV on average and 0.14 at most with a cutoff of 600 eV and exact projectors (6 holes, in r²SCAN). At the top of a tall species the holes' distance moved one by 0.11 eV. No thicker slab of a metal was tested. No shift of a surface species from a free molecule was checked against measurements, and such a one also has the error of the face's vacuum level. The lines are for this coverage, and include the field of the species in the other cells. In three PBEsol tests outside metals, a quarter of the coverage moved a line by 0.14 to 0.37 eV, or 14 to 27% of the species' change to the vacuum level. A line also depends on its structure: bonds 0.02 Å shorter moved one molecule's Hf 4f by 0.22 eV.", "substrate": {"about": "Its own lines are of a hole in a supercell of 128 atoms of the bulk crystal, at the slab's calculated lattice. The scales' crystals have lattices of their own, so even a pure metal's line can differ a little from the one that sets its scale.", "doubt": "Ta's levels in the clean slab's middle lie 0.8 eV higher than the bulk's, from the Fermi level in r²SCAN. So the slab is probably too thin, or too distorted, and its lines and shifts may be off by as much.", "binding_energy_eV": {"Ta 4f7/2": {"r²SCAN": 24.02, "RPBE": 23.92, "PBEsol": 23.89}, "N 1s": {"r²SCAN": 398.42, "RPBE": 398.45, "PBEsol": 398.64}}, "clean_face's_work_function_eV": {"r²SCAN": 3.28, "RPBE": 3.18, "PBEsol": 3.49}, "work_function_with_the_species_in_r²SCAN_eV": 3.33}, "lines": [{"line": "O 1s", "atom": "O1", "which_is": "O in OH, bonded to H, and to Ta of the surface", "atoms_like_it_with_itself": 1, "bond_lengths_ang": {"H": [0.96], "surface Ta": [1.93]}, "height_over_the_clean_face's_outermost_heavy_atom_ang": 1.4, "binding_energy_eV": {"r²SCAN": 531.55, "RPBE": 531.47, "PBEsol": 531.5}, "shifts": [{"from": "free H2O's O bonded to 2 H", "eV": {"r²SCAN": -5.07, "RPBE": -5.25, "PBEsol": -4.91}, "initial-state_part_in_r²SCAN_eV": -0.57, "final-state_part_in_r²SCAN_eV": -4.5}], "in_r²SCAN": {"bader_charge_without_and_with_the_hole_e": [-1.2, -0.79], "species'_gain_of_bader_electrons_with_the_hole": 0.44, "correction_for_the_hole's_images_already_included_eV": -0.01}}, {"line": "Ta 4f7/2", "atom": "Ta2", "which_is": "surface Ta bonded to 5 N, and to O of the species", "atoms_like_it_with_itself": 1, "bond_lengths_ang": {"N": [2.17, 2.22, 2.26, 2.26, 2.31], "species O": [1.93]}, "height_over_the_clean_face's_outermost_heavy_atom_ang": -0.5, "binding_energy_eV": {"r²SCAN": 24.47, "RPBE": 24.28, "PBEsol": 24.23}, "shifts": [{"from": "the substrate's own line", "eV": {"r²SCAN": 0.45, "RPBE": 0.36, "PBEsol": 0.34}, "initial-state_part_in_r²SCAN_eV": 0.38, "final-state_part_in_r²SCAN_eV": 0.07}], "in_r²SCAN": {"bader_charge_without_and_with_the_hole_e": [2.27, 1.78], "correction_for_the_hole's_images_already_included_eV": 0.0}}, {"line": "N 1s", "atom": "N3", "which_is": "surface N bonded to H and Ta", "atoms_like_it_with_itself": 1, "bond_lengths_ang": {"H": [1.01], "Ta": [1.76]}, "height_over_the_clean_face's_outermost_heavy_atom_ang": 1.7, "binding_energy_eV": {"r²SCAN": 396.89, "RPBE": 396.88, "PBEsol": 396.98}, "shifts": [{"from": "the substrate's own line", "eV": {"r²SCAN": -1.53, "RPBE": -1.57, "PBEsol": -1.66}, "initial-state_part_in_r²SCAN_eV": -2.15, "final-state_part_in_r²SCAN_eV": 0.62}], "in_r²SCAN": {"bader_charge_without_and_with_the_hole_e": [-1.28, -1.2], "correction_for_the_hole's_images_already_included_eV": -0.01}}], "agreement_of_the_functionals": {"shifts_whose_sign_they_agree_on": 3, "shifts_whose_sign_they_disagree_on": 0, "their_mean_span": "0.19 eV, or 8% of the shifts' mean size"}, "clean_face's_top_atoms'_binding_energies_in_r²SCAN_eV": ["N bonded to 5 Ta, 0.0 Å deep: 397.65", "Ta bonded to 5 N, 0.7 Å deep: 23.85", "N bonded to 5 Ta, 0.6 Å deep: 397.33"], "structure": {"about": "In Å, with z along the outward normal. The atoms with lines are numbered, and the rest of the species and the slab's nearest atoms follow.", "cell_ang": [[12.409, 0.0, 0.0], [0.0, 12.409, 0.0], [0.0, 0.0, 18.0]], "atoms": ["O1 0.00 0.00 0.00", "Ta2 0.12 0.01 -1.92", "N3 3.30 0.04 0.23", "H -0.69 0.49 0.45", "H 3.30 0.04 1.23", "Ta 3.20 0.03 -1.53", "N 1.67 -1.50 -1.92", "N 1.67 1.59 -1.98", "N -1.57 -1.49 -2.06", "N -1.47 1.61 -2.00", "N 0.11 -0.04 -4.24", "Ta 0.07 -3.04 -2.14", "Ta -1.27 1.59 -4.20", "N 4.73 1.61 -2.04", "Ta 1.50 -1.63 -4.19", "N 4.72 -1.50 -2.09", "Ta 1.49 1.65 -4.22", "Ta -1.30 -1.68 -4.20", "Ta 0.21 3.28 -2.15", "Ta -3.17 0.14 -2.16"]}, "run_times": ["the ground state of a slab in VASP, in PBEsol and then RPBE and then r²SCAN (99 atoms): 1,870 s on 16 vCPUs (Intel Xeon).", "a core hole of a slab in VASP, in PBEsol and then RPBE and then r²SCAN, 3 runs (99 atoms): 2,027 to 2,984 s each on 16 vCPUs (AMD EPYC, Intel Xeon)."]}